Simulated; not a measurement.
{"defect": "a vacancy of O", "passivant": "F", "place": "5.0 Å into the amorphous SiO₂ from interface 1, the Si face, (0001), of 4H-SiC under SiO₂", "stack": "SiO₂ on the polar faces of 4H-SiC", "series": ["the passivants of one O vacancy (at O221, a vacancy of O) in a stack of SiO₂ on the polar faces of 4H-SiC, by the passivant", "F at the O vacancy of amorphous SiO₂ in a stack of SiO₂ on the polar faces of 4H-SiC, by its depth at interface 1, the Si face, (0001), of 4H-SiC under SiO₂"], "model": "The clean cell has 282 atoms and is 11.1 × 11.1 Å in the plane. It repeats 15 Å of 4H-SiC and 11 Å of amorphous SiO₂, with no vacuum. In the plane the 4H-SiC has r²SCAN's lattice constant (a = 3.078 Å). The film is one small, fully bonded network of about 2.2 g/cm³, which stands in for the glass. Interface 1 has 11 Si–O bonds to the film, with one C adatom on three Si. Interface 2 has eight C–Si and three C–O bonds to the film. The cell is one of 48 networks that were annealed by switching bonds under a model of springs, with eight H atoms on chosen sorts of site. The learned potential PET-MAD relaxed the lowest, and r²SCAN chose among eight for a low energy, a clean gap, a small field in the channel and a usual density. The cell was aged until 47 anneals and pushes with PET-MAD proposed nothing that r²SCAN put 0.01 eV lower. r²SCAN then relaxed its atoms and its period. A real interface has many local structures, and this is only one.", "method": "Plane-wave PAW DFT in our DFT code, with waves that fade out about a cutoff of 510 eV and end at 561, the one k-point (¼, ¼, ¼) and 0.01 eV of Gaussian smearing. The meta-GGA r²SCAN and the screened hybrid HSE06 each relaxed all the atoms, at a fixed lattice. The learned potential PET-MAD, which knows no charge, relaxed 48 starts of the bare defect and 48 with the passivant, and proposed their forms. Rough neutral single points, and then the relaxed states' orbitals, suggested which charges could be stable with the Fermi level between about -1.6 and 4.7 eV on HSE06's scale below. No charge past ±4 was tried, nor past ±2 in a cell that differs from the clean one only by an O atom or an added H. r²SCAN relaxed the likeliest forms, and any that were built by rule, with the charge +2, +1 or 0 when bare and +1, 0 or −1 with the passivant. In each charge that the bare defect or the passivated one held, it also relaxed any new form among the lowest two that another learned potential found from those forms and 32 or more distortions. For the bare and the passivated defect that search had two rounds, whose starts and forms are counted together, repeats included. The second had more and other distortions, and handed up to twice as many forms to r²SCAN. HSE06 relaxed the lowest of them, and further starts. Each charge's lowest state was then solved again with a free spin and a search for lower electronic states. A charge counts only if it stays at the defect, and its periodic images are removed by this study's own solution of Komsa and Pasquarello's model for layered dielectrics. The single points are only of the charges that HSE06 holds. So small a cell can't show a shallow level. A layer's band edges are calculated apart, in the same functional on a k-mesh, and lined up by the potential at its inner atoms. They are the bulk material's, and lack a thin layer's confinement, though a monolayer's are those of the lone sheet. A crystal's have r²SCAN's shift from spin–orbit coupling, which nothing else has, and a glass's lie in the tails of its bands. No energy has vibrations or temperature.", "known_errors": "Against 10 measured activation energies of H₂'s reaction with dangling bonds and of the H's loss, with zero-point terms, HSE06 was 0.35 eV off on average (16% of their size). That missed our marks, but beat predicting no change between like cases. The others' mean misses were: HISS 0.36 eV (17%), r²SCAN 0.39 eV (18%). At the Si and Ge of a channel, its barriers counted from H₂ in the gas were on average 0.33 eV too low (21%), and its energies to free an H atom 0.48 eV too high (18%). Some of the measured barriers count from H₂ dissolved in the oxide, which could move that first error by 0.1 eV (6%) either way. Those are all in Si, SiGe, SiC or SiO₂, and no other material's, passivant's or step's energy was checked. r²SCAN's anharmonic X–H stretches were on average 2.6% from 12 measured ones, some of them on free surfaces. That failed our check, as it did no better between like cases than predicting no change. Against 10 measured levels of dangling bonds at Si and SiC under SiO₂, HSE06 was 0.58 eV off on average (28% of the gap). That failed our check, as it did no better between like cases than predicting no change. On Si its +1/0 levels were on average 0.31 eV too low (28%), and its 0/−1 levels 0.13 eV too high (12%). On SiC those of a C adatom over a second-layer C, which may not be the measured centre, were 2.01 eV too high (62%). On the hollow site, which was tried afterwards, its +1/0 level was 0.43 eV too low (13%), and its 0/−1 level 0.92 eV too high (28%). Against 46 measured levels of main-group defects in bulk crystals, placed in the middle of such stacks' channels, HSE06 gave a value for 43, and was 0.13 eV off on average (7% of the gap). That missed our marks, but beat predicting no change between like cases. Against 24 measured levels of transition metals placed likewise, HSE06 was 0.18 eV off on average (13% of the gap). That passed our check. Against 9 measured levels in insulators, which are less surely assigned, HSE06 gave a value for 7, and was 0.54 eV off on average (8% of the insulator's calculated gap), mostly too low. That missed our marks, but beat predicting no change between like cases. Against 36 measured valence offsets at insulators, HSE06 was 0.73 eV off on average (36% of their size), mostly too low. That missed our marks, but beat predicting no change between like cases. HSE06's isotropic hyperfine couplings were a median of 22% from 9 measured ones. That missed our marks, but beat predicting no change between like cases. This stack's HSE06 barrier for holes from 4H-SiC into amorphous SiO₂, at its (0001) face, is 0.64 eV (23%) under the median of 4 laboratories' measurements, which span 1.1 eV. This stack's HSE06 barrier for electrons from the valence edge of 4H-SiC into amorphous SiO₂, at its (0001) face, is 0.72 eV (12%) under one laboratory's measurement. A 4×4 k-mesh moved r²SCAN's formation energies of seven defects by up to 0.03 eV (about 1%) in a stack on Si that is 12 Å wide, and a Si vacancy's by 0.18 eV (about 5%) in one of 11 Å. The search for forms had one round unless the method says two, and it can miss a lower one, above all in a glass. After one round, a harder search put some charge over 0.1 eV lower in r²SCAN in 18 of 70 random defects, by 0.55 eV on average (19% of those formation energies) and up to 1.3. After two, a third round did so in 8 of 50 others, by 0.47 eV on average (23% of those formation energies) and up to 1.0. A state with fewer than two unpaired electrons had our DFT code's light search for lower electronic states, and its standard one lowered none of 180 such states. In 139 defects, VASP's r²SCAN levels on the same structures differed by 0.02 eV on average (0.8% of the first layer's HSE06 gap). In 73 cases drawn at random, a wider search from another seed found a passivated form over 0.1 eV lower in r²SCAN for 21, by up to 3.44 eV (74% of its binding energy). In 69 cases, VASP's r²SCAN binding energy on the same structures differed by 0.03 eV on average (0.5%).", "notes": ["The lone interstitial: In HSE06's charge 0 it brings the new bond Si203–F283. In HSE06's charge −1 it brings the new bond Si203–F283. ", "Bare: The defect may have further levels in its own layer's wider gap, since a charge whose orbital lies in the bands of 4H-SiC can't be kept on it here.", "Bare: At a level outside the gap of 4H-SiC, one of the two charges would in time give its carrier to those bands. It stays at the defect here, since this thin cell's gap is wider or its own atoms hold it.", "With the passivant: The defect may have further levels in its own layer's wider gap, since a charge whose orbital lies in the bands of 4H-SiC can't be kept on it here."], "conventions": "Edges, levels and orbitals count from each functional's own valence edge of 4H-SiC, where that layer comes nearest to the bare defect, though a lone interstitial inside that layer counts from the edge at its own place. A built-in field makes that edge vary with depth, which moves any energy that changes the charge. A binding energy is what it takes to remove the passivant, and a reaction energy is negative where passivation gives energy off. An energy at an edge or at mid-gap has the Fermi level there in 4H-SiC, and each defect in its lowest held charge. Atoms keep their numbers in the clean stack, added ones follow those, and z runs across the layers. Each near atom is at its periodic image nearest the defect, so a bond may cross the cell's edge. An IAO charge is an atom's charge in our DFT code's intrinsic atomic orbitals.", "band_edges_eV": {"HSE06": {"4H-SiC": {"valence": 0.0, "conduction": 3.13}, "amorphous SiO₂": {"valence": -2.37, "conduction": 5.11}}, "HISS": {"4H-SiC": {"valence": 0.0, "conduction": 3.67}, "amorphous SiO₂": {"valence": -2.71, "conduction": 5.83}}, "TASK": {"4H-SiC": {"valence": 0.0, "conduction": 2.96}, "amorphous SiO₂": {"valence": -2.18, "conduction": 6.31}}, "r²SCAN": {"4H-SiC": {"valence": 0.0, "conduction": 2.6}, "amorphous SiO₂": {"valence": -1.93, "conduction": 4.43}}, "G₀W₀ from HSE06, in the bulk crystal, on HSE06's scale, with no like correction to the defect's levels": {"known_error": "G₀W₀'s edges aren't shown to be better than the hybrids'. It has no vertex terms or vibrations, its gap of Si is 1.41 eV, or 26% over the 1.12 measured at room temperature, and a start from r²SCAN made seven crystals' gaps 6 to 15% narrower.", "4H-SiC": {"valence": -0.68, "conduction": 3.01}}}, "binding_energy_eV": {"against a free F atom": {"with both in charge +1": {"HSE06": 7.47, "HISS": 7.75, "r²SCAN": 7.57}, "with both in charge 0": {"HSE06": 4.48, "HISS": 4.81, "r²SCAN": 4.76}, "at the valence edge": {"HSE06": 6.84, "HISS": 6.72, "r²SCAN": 6.63}, "at mid-gap": {"HSE06": 5.28, "HISS": 5.66, "r²SCAN": 5.33}, "at the conduction edge": {"HSE06": 4.51, "HISS": 4.81, "r²SCAN": 4.76}}, "against interstitial F, as found at one place 3.2 Å into the amorphous SiO₂": {"at the valence edge, where HSE06 gives that the charge 0": {"HSE06": 6.27, "r²SCAN": 5.51}, "at mid-gap, where HSE06 gives that the charge −1": {"HSE06": 3.3, "r²SCAN": 2.9}, "at the conduction edge, where HSE06 gives that the charge −1": {"HSE06": 0.97, "r²SCAN": 1.04}}}, "reaction_energy_at_mid-gap_eV": {"exchanging atoms with F₂ molecules": {"HSE06": -4.5, "HISS": -5.01, "r²SCAN": -4.47}, "from HF, giving off 1/2 H₂": {"HSE06": -1.59, "HISS": -1.97, "r²SCAN": -1.66}}, "effect on the gap of 4H-SiC": {"bare, it is neutral across the gap; with the passivant, it has a deep level in the gap": ["HSE06", "TASK", "r²SCAN"], "bare, it has a deep level in the gap; with the passivant, it has a deep level in the gap": ["HISS"]}, "lowest_held_charges_as_the_Fermi_level_rises_through_that_gap": {"bare": {"HSE06": ["0"], "HISS": ["+2", "0"], "TASK": ["0"], "r²SCAN": ["0"]}, "passivated": {"HSE06": ["+1", "0", "−1"], "HISS": ["+1", "0"], "TASK": ["+1", "0", "−1"], "r²SCAN": ["+1", "0"]}}, "charge_transition_levels_eV": {"bare": {"+2/+1, which are never the lowest together in HSE06": {"HSE06": 0.58, "HISS": 1.04, "TASK": -0.63, "r²SCAN": 0.03}, "+2/0": {"HSE06": -0.02, "HISS": 0.39, "TASK": -0.85, "r²SCAN": -0.46}, "+1/0, which are never the lowest together in HSE06": {"HSE06": -0.62, "HISS": -0.25, "TASK": -1.08, "r²SCAN": -0.94}}, "passivated": {"+1/0": {"HSE06": 2.36, "HISS": 2.69, "TASK": 2.2, "r²SCAN": 1.87}, "0/−1": {"HSE06": 3.11, "HISS": 3.78, "TASK": 2.63, "r²SCAN": 2.68}}}, "agreement_of_the_functionals": {"spread_of_the_binding_energy_at_mid-gap": "0.38 eV, or 7% of HSE06's binding energy", "all_give_the_reaction_with_the_elements_one_sign": true}, "bare_at_mid-gap_in_HSE06": [{"charge": "0", "net_spin_moment_mu_B": 0, "atoms": [{"atom": "Si217", "bonds_angstrom": {"O236": 1.648, "O239": 1.658, "O267": 1.668, "Si202": 2.594}, "bond_angles_degrees": [97.0, 99.4, 106.0, 115.8, 116.6, 122.7], "iao_charge": 1.39, "iao_charge_in_the_clean_stack": 1.85}, {"atom": "Si202", "bonds_angstrom": {"O268": 1.623, "O243": 1.641, "O265": 1.645, "Si217": 2.594}, "bond_angles_degrees": [102.7, 104.2, 104.4, 108.3, 116.6, 119.3], "iao_charge": 1.43, "iao_charge_in_the_clean_stack": 1.87}], "distances_across_the_defect_angstrom": {"Si217–Si202": 2.59}, "new_bonds_angstrom": {"Si202–Si217": 2.59}, "largest_move_of_a_host_atom_angstrom": {"within 5 Å": 0.36, "beyond": 0.17}, "localised_orbitals": [{"eV": -1.72, "spin": "both", "filling": 1.0, "share_on_the_near_atoms": 0.61, "largest_shares": {"Si217": 0.17, "Si202": 0.16, "O268": 0.05, "O239": 0.05}}], "included_correction_for_periodic_images_eV": 0.0}], "passivated_in_HSE06": [{"charge": "+1", "net_spin_moment_mu_B": 0, "atoms": [{"atom": "F283", "bonds_angstrom": {"Si217": 1.756, "Si202": 1.79}, "bond_angles_degrees": [161.3], "iao_charge": -0.45}, {"atom": "Si217", "bonds_angstrom": {"O236": 1.581, "O267": 1.599, "O239": 1.602, "F283": 1.756}, "bond_angles_degrees": [97.0, 101.1, 109.0, 110.0, 114.2, 123.3], "iao_charge": 1.9, "iao_charge_in_the_clean_stack": 1.85}, {"atom": "Si202", "bonds_angstrom": {"O268": 1.57, "O265": 1.575, "O243": 1.58, "F283": 1.79}, "bond_angles_degrees": [101.1, 101.1, 106.9, 112.4, 115.1, 117.6], "iao_charge": 1.92, "iao_charge_in_the_clean_stack": 1.87}], "distances_across_the_defect_angstrom": {"Si217–Si202": 3.5}, "new_bonds_angstrom": {"Si202–F283": 1.79, "Si217–F283": 1.76}, "largest_move_of_a_host_atom_angstrom": {"within 5 Å": 0.17, "beyond": 0.04}, "included_correction_for_periodic_images_eV": 0.19, "near_atoms_angstrom": {"F283": [-0.04, 0.09, 0.13], "Si217": [1.48, 0.42, -0.68], "Si202": [-1.24, -0.28, 1.4], "O239": [2.34, 0.73, 0.64], "O267": [1.05, 1.55, -1.72], "O236": [1.96, -0.86, -1.47], "O268": [-2.14, -1.34, 0.67], "O243": [-0.32, -0.93, 2.51], "O265": [-1.97, 1.07, 1.76], "O229": [-2.49, -0.99, -1.86], "O190": [-1.66, 2.67, -1.59], "Si207": [-2.86, -1.96, -0.64], "Si219": [0.94, 1.7, -3.36], "H191": [-1.29, 2.88, -2.46], "Si208": [0.1, -2.33, 3.25], "O231": [0.93, -3.24, 2.22], "O225": [0.53, 0.27, -4.01], "Si192": [-3.01, 2.36, 1.75], "Si220": [2.96, -1.73, -2.46]}}, {"charge": "0", "net_spin_moment_mu_B": 1, "atoms": [{"atom": "F283", "bonds_angstrom": {"Si217": 1.564}, "iao_charge": -0.54}, {"atom": "Si217", "bonds_angstrom": {"F283": 1.564, "O236": 1.599, "O239": 1.625, "O267": 1.63}, "bond_angles_degrees": [105.4, 106.1, 106.9, 109.6, 111.1, 117.5], "iao_charge": 1.92, "iao_charge_in_the_clean_stack": 1.85}, {"atom": "Si202", "bonds_angstrom": {"O268": 1.611, "O265": 1.624, "O243": 1.641}, "bond_angles_degrees": [105.1, 110.9, 111.7], "iao_charge": 1.39, "iao_charge_in_the_clean_stack": 1.87}], "distances_across_the_defect_angstrom": {"Si217–Si202": 4.57}, "new_bonds_angstrom": {"Si217–F283": 1.56}, "largest_move_of_a_host_atom_angstrom": {"within 5 Å": 1.27, "beyond": 0.19}, "hirshfeld_spins": {"Si202": 0.64}, "hyperfine_couplings_MHz": [{"atom": "Si202", "isotope": "Si-29", "isotropic": -1112.8, "principal_values": [-1226.9, -1056.0, -1055.7]}, {"atom": "O268", "isotope": "O-17", "isotropic": -74.1, "principal_values": [-94.5, -64.6, -63.3]}, {"atom": "O265", "isotope": "O-17", "isotropic": -61.2, "principal_values": [-84.7, -50.0, -48.9]}, {"atom": "O243", "isotope": "O-17", "isotropic": -48.2, "principal_values": [-69.7, -37.8, -37.1]}], "localised_orbitals": [{"eV": 0.72, "spin": "up", "filling": 1.0, "share_on_the_near_atoms": 0.87, "largest_shares": {"Si202": 0.58, "O265": 0.09, "O268": 0.09}}, {"eV": 4.02, "spin": "down", "filling": 0.0, "share_on_the_near_atoms": 0.44, "largest_shares": {"Si202": 0.3}}], "included_correction_for_periodic_images_eV": 0.0}, {"charge": "−1", "net_spin_moment_mu_B": 0, "atoms": [{"atom": "F283", "bonds_angstrom": {"Si217": 1.643}, "iao_charge": -0.56}, {"atom": "Si217", "bonds_angstrom": {"F283": 1.643, "O239": 1.707, "O267": 1.723, "O236": 1.734, "Si202": 2.603}, "iao_charge": 1.55, "iao_charge_in_the_clean_stack": 1.85}, {"atom": "Si202", "bonds_angstrom": {"O268": 1.661, "O265": 1.683, "O243": 1.689, "Si217": 2.603}, "bond_angles_degrees": [98.0, 99.6, 103.9, 104.8, 111.3, 133.8], "iao_charge": 1.24, "iao_charge_in_the_clean_stack": 1.87}], "distances_across_the_defect_angstrom": {"Si217–Si202": 2.6}, "new_bonds_angstrom": {"Si202–Si217": 2.6, "Si217–F283": 1.64}, "largest_move_of_a_host_atom_angstrom": {"within 5 Å": 0.6, "beyond": 0.15}, "localised_orbitals": [{"eV": 0.9, "spin": "both", "filling": 1.0, "share_on_the_near_atoms": 0.96, "largest_shares": {"Si202": 0.39, "Si217": 0.18, "F283": 0.1, "O239": 0.06}}], "included_correction_for_periodic_images_eV": 0.17}], "higher_forms_with_the_passivant": {"charge +1": {"r²SCAN": [{"eV_higher": 1.19, "net_spin_moment_mu_B": 0, "new_bonds_angstrom": {"Si202–F283": 1.58}}]}, "charge 0": {"r²SCAN": [{"eV_higher": 0.06, "net_spin_moment_mu_B": 1, "new_bonds_angstrom": {"Si202–F283": 1.59}}, {"eV_higher": 0.24, "net_spin_moment_mu_B": 1, "new_bonds_angstrom": {"Si202–F283": 1.59}}, {"eV_higher": 0.42, "net_spin_moment_mu_B": 1, "new_bonds_angstrom": {"Si202–F283": 1.58}}]}, "charge −1": {"r²SCAN": [{"eV_higher": 0.07, "net_spin_moment_mu_B": 0, "new_bonds_angstrom": {"Si202–F283": 1.6}}, {"eV_higher": 0.43, "net_spin_moment_mu_B": 0, "new_bonds_angstrom": {"Si202–F283": 1.59}}]}}, "run_times": ["r²SCAN relaxation in our DFT code, 28 runs (281 to 283 atoms): 48 to 1,543 s each on 16 vCPUs (AMD EPYC, Intel Xeon, Intel Xeon 6975P-C).", "search of the defect's forms with the learned potential PET-MAD, 6 runs (281 to 283 atoms): 231 to 644 s each on 16 vCPUs (AMD EPYC, Intel Xeon).", "r²SCAN single point with a search for lower states in our DFT code, 5 runs (281 to 283 atoms): 94 to 385 s each on 16 vCPUs (AMD EPYC, AMD EPYC 9755, Intel Xeon).", "r²SCAN rough single points on the proposed forms in our DFT code, 12 runs (281 to 283 atoms): 70 to 319 s each on 16 vCPUs (AMD EPYC, Intel Xeon, Intel Xeon 6975P-C).", "relaxations with a learned potential, and not DFT, 14 runs (281 to 283 atoms): 5 to 18 s each on one shared H100.", "HSE06 relaxation in our DFT code, 4 runs (282 to 283 atoms): 221 to 4,913 s each on 16 vCPUs (AMD EPYC, Intel Xeon, Intel Xeon 6975P-C).", "HSE06 single point with a search for lower states in our DFT code, 4 runs (281 to 282 atoms): 29 to 32 s each on one H200.", "HSE06 relaxation in our DFT code, 3 runs (281 atoms): 18 to 24 s each on one H200.", "HISS single point with a search for lower states in our DFT code, 4 runs (281 to 282 atoms): 47 to 69 s each on one H200.", "TASK single point with a search for lower states in our DFT code, 4 runs (281 to 282 atoms): 84 to 153 s each on 16 vCPUs (AMD EPYC).", "r²SCAN relaxation in our DFT code, 16 runs (282 atoms): 10 to 33 s each on one H100.", "r²SCAN single point with a search for lower states in our DFT code, 3 runs (282 atoms): 12 to 21 s each on one H100.", "HSE06 relaxation in our DFT code, 4 runs (282 atoms): 15 to 23 s each on one H100.", "HSE06 single point with a search for lower states in our DFT code, 3 runs (282 atoms): 31 to 34 s each on one H100.", "HISS single point with a search for lower states in our DFT code, 3 runs (282 atoms): 45 to 81 s each on one H100.", "TASK single point with a search for lower states in our DFT code, 3 runs (282 atoms): 13 to 18 s each on one H100.", "HSE06 single point with a search for lower states in our DFT code, 2 runs (283 atoms): 767 to 952 s each on 32 vCPUs (AMD EPYC, Intel Xeon)."]}